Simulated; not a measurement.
{"formula": "HgCdIn2I4", "space_group": "C2/m", "property": "band gap", "method": {"name": "HSE06, without phonons or spin–orbit coupling, but for the values that name the coupling", "program": "dft", "known_error": "In our tests on 31 oxides and halides of Zn, Cd, Ga, In, Ge, Sn or Sb, HSE06's gap was nearly always narrower than the measured one, by 0.55 eV on average."}, "notes": ["HSE06's band edges were sought on its k-mesh, at points where the ground state's bands lie at or near their edges, and where its own levels pointed to a narrower gap. So a place that symmetry doesn't fix is usually taken from those bands, and is only rough.", "The change that spin–orbit coupling makes to the gap is from HSE06 made self-consistent with it.", "Coordinates of k are in the reciprocal axes of the conventional cell."], "values": {"band_gap_eV": 1.22, "gap_type": "indirect", "valence_top_at": "zone-boundary point k = (0, 0, 0.5)", "conduction_bottom_at": "zone-boundary point k = (0.5, 0.5, −0.5)", "least_direct_gap_eV": 1.86, "least_direct_gap_at": "near k = (0.13, 0, −0.4)", "band_gap_with_spin_orbit_eV": 1.13, "least_direct_gap_with_spin_orbit_eV": 1.82}, "structure": {"cell": {"a": 13.864, "b": 4.482, "c": 9.854, "beta": 115.26}, "sites": [["Hg", "2a", 0, 0, 0], ["Cd", "2d", 0, 0.5, 0.5], ["In", "4i", 0.3243, 0, 0.8061], ["I", "4i", 0.1218, 0, 0.439], ["I", "4i", 0.3454, 0, 0.1821]], "relaxed_in": "r²SCAN+rVV10", "starting_structure": "a calculated one from the Alexandria database"}, "ground_state": {"method": "r²SCAN+rVV10", "program": "dft", "energy_above_hull_meV_per_atom": 23, "band_gap_eV": 1.07, "band_gap_with_spin_orbit_eV": 0.98, "magnetic_order": "none"}, "run_times": {"this_property": ["HSE06 single point with band energies, 2 runs (8 atoms): 19 s (24 k-points, bands at 2 k-points) and 26 s (54 k-points, bands at 5 k-points) on 16 vCPUs (Intel Xeon).", "HSE06+SOC single point with band energies (8 atoms, 24 k-points, bands at 2 k-points): 67 s on 32 vCPUs (Intel Xeon).", "Together these used 48 vCPU-minutes."]}}